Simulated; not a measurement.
{"formula": "Hg3Tl4O2", "space_group": "C2/m", "property": "plasma frequency and Fermi velocity", "method": {"name": "r²SCAN+rVV10", "program": "The DFT code and BoltzTraP2 26.3.1", "known_error": "In our tests on 28 metals, its plasma frequencies missed the measured ones by 13% in the median and were mostly too high, most of all in the magnets Fe and FeSn, at 1.7 and 2.6 times the measured."}, "notes": ["BoltzTraP2 interpolated the bands from 1968 irreducible k-points. The sums over the Fermi surface are at 300 K, without spin–orbit coupling. The plasma frequency is Drude's, unscreened. All electrons are taken to have one mean free path λ, which isn't calculated. Correlations that make electrons heavier are left out."], "caution": "Some of these results are doubtful; see the notes after them.", "structure": {"cell": {"a": 16.486, "b": 3.46, "c": 8.197, "beta": 106.58}, "sites": [["Hg", "2a", 0, 0, 0], ["Hg", "4i", 0.1537, 0, 0.4955], ["Tl", "4i", 0.203, 0, 0.1429], ["Tl", "4i", 0.4455, 0, 0.2831], ["O", "4i", 0.3281, 0, 0.0612]], "relaxed_in": "r²SCAN+rVV10", "starting_structure": "a calculated one from the Alexandria database"}, "values": {"plasma_frequency_eV": 0.44, "rms_fermi_velocity_1e5_m_per_s": 2.71, "resistivity_times_mean_free_path_1e-16_ohm_m2": 758, "lowest_plasma_frequency_eV": 0.29, "highest_plasma_frequency_eV": 0.5, "resistivity_times_mean_free_path_along_best_axis_1e-16_ohm_m2": 609, "resistivity_times_mean_free_path_along_worst_axis_1e-16_ohm_m2": null}, "ground_state": {"method": "r²SCAN+rVV10", "program": "dft", "energy_above_hull_meV_per_atom": 88, "magnetic_order": "none"}, "notes_on_the_results": {"notes": ["The plasma frequency is 0.50 eV at 13° from c, 0.49 along b and 0.29 at 13° from the normal to the bc plane, with a root mean square of 0.44. On their own k-mesh, these sums have 0.025 states per eV and atom at the Fermi level.", "The resistivity times λ is 609 × 10⁻¹⁶ Ω m² at 12° from c, 625 along b and 1400 at 12° from the normal to the bc plane, with a harmonic mean of 758. A product of over 999 isn't given as a value, since it is only rough, and the k-mesh's noise can make it far too low.", "In this method it has few carriers, whose number rests on a slight overlap of the bands, so these figures are only rough.", "The remaining notes are on the crystal's structure and ground state.", "The ground state's bands, in r²SCAN+rVV10, touch or overlap only slightly, and that functional can close a real gap."]}, "run_times": {"this_property": ["r²SCAN+rVV10 single point with band energies, 7 runs (9 atoms, 108 k-points): from 13 s (bands at 273 k-points) to 41 s (bands at 1,968 k-points) on 16 vCPUs (Intel Xeon), summing to 2.6 min.", "BoltzTraP2, band interpolation and Boltzmann transport, 4 runs (9 atoms, 3 bands): from 2 s (112 irreducible k-points) to 16 s (1,968 irreducible k-points) on 4 vCPUs (AMD EPYC), summing to 23 s.", "Together these used 43 vCPU-minutes."]}}